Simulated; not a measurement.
{"material": "amorphous Al₆₅La₃₅ oxide", "nominal_atomic_percent": {"Al": 26.0, "La": 14.0, "O": 60.0}, "how_its_cells_were_made": "The learned potential PET-MAD-S 1.6 cooled 6 melts of about 100 atoms (starting temperature 3300 to 3900 K) at 73 to 86 K/ps, with its pressure corrected to DFT's, to 45% of their starting temperature, and then to 300 K in a few ps. VASP, in r²SCAN+rVV10 without spin, then relaxed each glass's atoms and volume at 0 K. Springs kept the hot anions from pairing. So fast a quench leaves more disorder than a real glass has, and the composition may really crystallise or unmix.", "cell": "Number 6 of 6. One cell's values scatter about the glass's.", "atoms_in_the_cell": {"Al": 26, "La": 14, "O": 60}, "structure": {"method": "A learned potential's quench, last relaxed in r²SCAN+rVV10 by our DFT code.", "cubic_cell_side_angstrom": 10.794, "positions_angstrom": {"Al": [[0.32, 0.9, 2.95], [7.01, 8.13, 9.99], [10.57, 6.56, 2.9], [7.94, 3.84, 1.3], [0.12, 4.14, 0.84], [9.76, 9.07, 2.01], [5.42, 3.0, 10.63], [9.22, 10.33, 9.69], [7.31, 5.55, 9.6], [2.85, 6.25, 1.48], [2.98, 3.1, 6.51], [0.31, 7.55, 7.69], [4.01, 0.79, 1.97], [10.02, 6.93, 10.41], [5.05, 4.22, 7.89], [3.06, 6.31, 6.7], [2.45, 2.56, 0.97], [9.33, 4.46, 3.96], [4.61, 6.73, 3.97], [10.1, 2.03, 10.09], [8.51, 1.64, 4.58], [4.8, 8.79, 1.22], [7.44, 9.88, 7.48], [2.78, 0.66, 4.77], [4.24, 7.23, 9.26], [2.58, 9.29, 7.11]], "La": [[7.49, 2.4, 7.99], [5.65, 3.49, 3.88], [2.01, 4.16, 3.65], [0.26, 0.74, 7.29], [2.23, 4.55, 9.45], [2.14, 8.69, 3.7], [7.35, 6.21, 6.45], [4.66, 0.14, 8.83], [7.55, 0.55, 1.42], [10.4, 4.47, 7.04], [1.73, 9.67, 10.61], [7.33, 6.85, 2.49], [9.46, 8.93, 5.31], [5.79, 10.11, 4.68]], "O": [[10.69, 8.28, 3.52], [3.15, 4.71, 5.81], [4.25, 8.89, 10.18], [2.29, 10.47, 8.36], [9.65, 7.01, 6.86], [9.83, 2.5, 8.35], [8.26, 9.26, 3.05], [9.02, 0.48, 5.78], [3.11, 8.2, 1.62], [3.43, 7.23, 5.18], [6.09, 5.95, 4.46], [8.19, 4.86, 8.19], [4.06, 5.64, 8.08], [6.05, 6.88, 9.11], [0.03, 0.35, 9.74], [6.35, 8.08, 0.79], [3.99, 2.84, 7.89], [9.92, 7.34, 1.37], [3.29, 6.36, 10.53], [5.34, 10.51, 1.55], [3.71, 3.2, 10.61], [1.05, 0.39, 4.55], [0.13, 4.53, 4.85], [6.05, 4.16, 9.39], [6.13, 4.05, 6.55], [9.08, 6.31, 4.08], [8.48, 1.1, 10.07], [1.37, 2.83, 7.07], [0.38, 10.22, 1.93], [6.33, 0.38, 7.01], [3.95, 2.49, 2.35], [9.15, 9.94, 7.97], [5.22, 8.22, 3.21], [2.89, 0.76, 0.62], [9.41, 1.35, 3.09], [8.7, 3.29, 5.28], [0.92, 2.79, 10.59], [10.32, 4.8, 2.4], [10.77, 5.36, 10.3], [3.42, 2.22, 5.08], [7.5, 5.33, 0.55], [9.38, 3.14, 0.58], [1.97, 4.53, 1.2], [4.07, 5.63, 2.71], [7.17, 8.69, 6.17], [0.95, 8.83, 6.59], [3.42, 10.21, 5.88], [1.41, 6.15, 7.48], [3.56, 10.71, 3.41], [6.81, 1.35, 4.0], [1.26, 2.24, 2.38], [5.94, 1.58, 9.76], [0.25, 8.0, 9.41], [8.41, 7.1, 9.74], [6.5, 2.82, 1.23], [3.46, 7.94, 7.75], [6.86, 9.6, 9.11], [1.56, 6.5, 2.8], [7.81, 4.2, 3.01], [8.94, 9.54, 0.43]]}}, "density": {"method": "The volume that VASP's r²SCAN+rVV10 gave after the learned potential's quench.", "known_error": "It was 4% from the measured density (root mean square) in 45 oxide glasses and dense films.", "g_per_cm3": 4.76}, "thermal_conductivity": {"method": "Calculated by the harmonic theory of Allen and Feldman, in r²SCAN+rVV10 without spin, by our plane-wave PAW DFT code. That relaxed the cell's atoms again at its volume, to 0.003 eV/Å, and found its force constants by perturbation theory, at 500 eV and Γ. They were interpolated to 4×4×4 wavevectors, with the long-ranged forces of the Born charges. A mode's diffusivity sums its couplings to the others by the heat flux, and we gave that sum's delta function a Gaussian's standard deviation of 1.3 meV, which is four spacings of the lower half of the modes. The modes have Bose–Einstein statistics, and the structure is frozen at every temperature. Anharmonicity, the long free paths of sound waves, any electrons' heat and a film's interfaces are left out.", "known_error": "It usually reads low, and it failed its check on films. For about 55 bulk oxide glasses at room temperature, it gave a median 0.8 of the measured value, and 0.65 to 1.1 for eight in ten. About a quarter of those were measured as diffusivities, which we multiplied by our own heat capacities. For 19 oxide and nitride films the median was 0.8 too, but that range was 0.5 to 1.6, and it predicted the changes between one laboratory's films no better than assuming none. In–Zn and In–Ga–Zn oxides read 0.45 to 0.75, and no oxide of Hf or Zr could be checked. Other temperatures are nearly unchecked, and the cold values can be much lower still, as Si₃N₄'s was at 100 K.", "at_300_k_w_per_m_k": 0.956, "along_x_y_and_z_at_300_k_w_per_m_k": [0.951, 0.979, 0.937], "by_temperature_w_per_m_k": {"100 K": 0.428, "150 K": 0.624, "200 K": 0.771, "250 K": 0.878, "300 K": 0.956, "400 K": 1.05, "500 K": 1.11, "600 K": 1.14}}, "dielectric_response": {"method": "Perturbation theory in r²SCAN+rVV10 by our DFT code, on a shifted 2×2×2 mesh, with the ions' part from the harmonic modes at Γ. One soft mode can dominate that part in a cell.", "known_error": "These weren't themselves checked against measurements. In 356 oxide cells both constants were a median 2% above those of a method in VASP, whose static constant erred by about 25% against measured oxides. That one was 1.6 to 1.8 times too high for five of nine films with much La or Zr, and only 0.4 to 0.6 of the four highest measured constants, those of Nb₂O₅, SrTa₂O₆, LaLuO₃ and a bismuth borate.", "electronic_dielectric_constant": 3.49, "static_dielectric_constant": 16.5, "mean_born_charges_e": {"Al": 2.74, "La": 4.03, "O": -2.13}}, "run_times": ["r²SCAN+rVV10 relaxation, perturbation theory with a field and Allen–Feldman sums in our DFT code (100 atoms): 658 s on 16 vCPUs (AMD EPYC)."]}